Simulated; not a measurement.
{"formula": "C15H16Cl2N2Pd", "space_group": "P-1", "property": "spin–orbit splittings at the band edges", "method": {"name": "r²SCAN with spin–orbit coupling", "program": "dft", "known_error": "In our tests on 11 semiconductors with no atom heavier than tellurium, r²SCAN's split-off energies were typically 5% under the measured ones (in Carrier and Wei, arXiv:cond-mat/0403409), while its gaps are usually too narrow, and its spin splittings have had only one test against measurement (Sakano et al., arXiv:1205.3005)."}, "notes": ["The bands, and so the gap, were made self-consistent with spin–orbit coupling, with no atom moved.", "The crystal has an inversion, which with time reversal keeps every level twofold, so no band's spins are split.", "Coordinates of k are in the reciprocal axes of the conventional cell.", "The remaining notes are on the crystal's structure and ground state.", "In a crystal of molecules, the gap in r²SCAN+rVV10 was typically 35 to 45% narrower than by G₀W₀ in our tests."], "structure": {"cell": {"a": 7.521, "b": 9.087, "c": 11.882, "alpha": 82.48, "beta": 77.53, "gamma": 70.17}, "sites": [["N", "2i", 0.1069, 0.1741, 0.0723], ["N", "2i", 0.3911, 0.6657, 0.6935], ["H", "2i", 0.0212, 0.3401, 0.9364], ["H", "2i", 0.0328, 0.7225, 0.3944], ["H", "2i", 0.0661, 0.8413, 0.1945], ["H", "2i", 0.0874, 0.0886, 0.0329], ["H", "2i", 0.162, 0.3862, 0.0205], ["H", "2i", 0.1421, 0.926, 0.6247], ["H", "2i", 0.1564, 0.5099, 0.5375], ["H", "2i", 0.1871, 0.0687, 0.4345], ["H", "2i", 0.2721, 0.2388, 0.9184], ["H", "2i", 0.2408, 0.014, 0.1966], ["H", "2i", 0.2716, 0.2844, 0.6713], ["H", "2i", 0.3018, 0.1899, 0.1689], ["H", "2i", 0.3581, 0.7237, 0.0499], ["H", "2i", 0.3995, 0.0423, 0.0675], ["H", "2i", 0.3868, 0.5145, 0.8977], ["H", "2i", 0.4852, 0.9681, 0.289], ["Pd", "2i", 0.1425, 0.7457, 0.8107], ["C", "2i", 0.1427, 0.2924, 0.981], ["C", "2i", 0.1591, 0.6728, 0.3299], ["C", "2i", 0.1787, 0.7385, 0.2197], ["C", "2i", 0.2691, 0.8805, 0.5596], ["C", "2i", 0.2728, 0.1004, 0.13], ["C", "2i", 0.2809, 0.4599, 0.4718], ["C", "2i", 0.2955, 0.9592, 0.454], ["C", "2i", 0.3014, 0.5344, 0.3623], ["C", "2i", 0.3444, 0.67, 0.1372], ["C", "2i", 0.3994, 0.2365, 0.6073], ["C", "2i", 0.4119, 0.74, 0.5876], ["C", "2i", 0.42, 0.3207, 0.4986], ["C", "2i", 0.4633, 0.9016, 0.3703], ["C", "2i", 0.4696, 0.4657, 0.2787], ["C", "2i", 0.4864, 0.5379, 0.1656], ["Cl", "2i", 0.0205, 0.577, 0.7488], ["Cl", "2i", 0.2511, 0.9262, 0.8723]], "relaxed_in": "r²SCAN+rVV10", "starting_structure": "a measured one from the Crystallography Open Database"}, "values": {"r²SCAN_gap_without_the_coupling_eV": 2.12, "r²SCAN_gap_with_the_coupling_eV": 2.1, "valence_top_at": "near k = (0.11, −0.14, 0.4)", "conduction_bottom_at": "near k = (0.08, 0.5, −0.42)", "valence_spin_splitting_meV": 0, "valence_spin_splitting_coefficient_α_eV_Å": 0, "conduction_spin_splitting_meV": 0, "conduction_spin_splitting_coefficient_α_eV_Å": 0}, "ground_state": {"method": "r²SCAN+rVV10", "program": "dft", "energy_above_hull_meV_per_atom": 181, "magnetic_order": "none"}, "notes_on_the_results": {"notes": ["Without the coupling, neither edge is a threefold level that lies clear of the other bands, so no split-off energy is given."]}, "run_times": {"this_property": ["r²SCAN single point, 2 runs (72 atoms): 17 s (12 k-points) and 46 s (60 k-points) on 16 vCPUs (Intel Xeon).", "r²SCAN single point with band energies, 3 runs (72 atoms, 12 k-points): from 22 s (bands at 15 k-points) to 71 s (bands at 90 k-points) on 16 vCPUs, summing to 2.2 min.", "r²SCAN+SOC single point with band energies (72 atoms, 12 k-points, with a search for the band edges over many further k-points): 83 s on 16 vCPUs (Intel Xeon).", "Together these used 74 vCPU-minutes."]}}